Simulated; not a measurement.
{"formula": "AuHfF6", "space_group": "I4/mmm", "property": "relaxed structure and formation energy", "method": {"name": "r²SCAN", "program": "dft", "known_error": "On oxides and halides in our tests, it missed measured formation enthalpies by 0.07 eV per atom and volumes by 1% on average. Its competing phases and elements may have used any of our builds. Put on one zero, their energies agreed within 0.13 meV per atom in nine of ten, but about one magnetic run in fifty ended in another state."}, "notes": ["A learned potential took the relaxation's first steps, and DFT finished it. No distortion of lower symmetry was looked for, except any that an order of spins or orbitals brings, so the crystal may be unstable against one.", "The values with spin–orbit coupling rest on a further run, with no atom moved and the spins started along c. All the others leave it out.", "The hull is built from a list of measured and predicted phases of these elements, in the same method. Most of those were relaxed by a learned potential and then loosely by DFT, which in a few left the potential's cell as it was.", "In our tests the cohesive energies of 22 transition metals missed by 0.4 eV per atom on average, and a compound carries its elements' errors in proportion.", "A label such as F1 counts that element's sites, in the structure's order.", "The formation energy is relative to fcc Au, hcp Hf and F₂ molecules.", "Our list of phases has no other structure of this formula, so none was compared.", "r²SCAN can choose the wrong magnetic order, or give one to a crystal that really has none."], "caution": "Some of these results are doubtful; see the notes after them.", "structure": {"cell": {"a": 6.139, "c": 8.225}, "sites": [["Au", "2a", 0, 0, 0], ["Hf", "2b", 0, 0, 0.5], ["F", "4e", 0, 0, 0.2532], ["F", "8h", 0.2714, 0.2714, 0]], "relaxed_in": "r²SCAN", "before_relaxation": {"source": "a calculated one from the Alexandria database", "space_group": "Fm-3m", "cell": {"a": 8.567}, "sites": [["Au", "4a", 0, 0, 0], ["Hf", "4b", 0.5, 0.5, 0.5], ["F", "24e", 0.2661, 0, 0]]}}, "values": {"formation_energy_eV_per_atom": -2.78, "energy_above_hull_meV_per_atom": 157, "cohesive_energy_eV_per_atom": 4.66, "band_gap_eV": 0.49, "gap_is_direct": false, "least_direct_gap_eV": 0.78, "density_g_per_cm3": 5.24, "volume_Å3_per_atom": 19.37, "magnetic_order": "ferromagnetic", "kind_of_order_is_decided_in_this_method": false, "net_moment_μB_per_formula_unit": 1.0, "formation_energy_with_spin_orbit_eV_per_atom": -2.78, "band_gap_with_spin_orbit_eV": 0.4, "dimensions_of_bonding": 3, "is_polar": false, "nearest_neighbours_Å": {"Hf–F": 1.98, "Au–F": 2.08}, "neighbours": {"Au": "6 F (2 at 2.08 and 4 at 2.36 Å, the nearest two 180° apart)", "Hf": "6 F (4 at 1.98 and 2 at 2.03 Å) [HfF₆ octahedron]", "F1": "1 Hf at 2.03 Å and 1 Au at 2.08 Å (Hf–F–Au 180°)", "F2": "1 Hf at 1.98 Å and 1 Au at 2.36 Å (Hf–F–Au 180°)"}, "lowest_mixture_of_other_formulas": [{"formula": "HfF4", "space_group": "P4_2/m", "share_of_atoms": 0.625, "formation_energy_eV_per_atom": -4.076, "structure_is_by_analogy": true}, {"formula": "Au3F8", "space_group": "P2_1/c", "share_of_atoms": 0.344, "formation_energy_eV_per_atom": -1.132, "structure_is_from": "the Materials Project"}, {"formula": "Au", "share_of_atoms": 0.031}], "energy_above_that_mixture_meV_per_atom": 157}, "notes_on_the_results": {"notes": ["The lowest orders that were compared lie within 1 meV per magnetic atom of each other, so in this method the crystal would order only below about 10 K, if at all, unless other pairs of spins couple more strongly.", "The crystal's relaxation began in space group Fm-3m with 8 atoms in the primitive cell, and didn't keep that symmetry.", "Through its 6 F, Au shares corners with 6 Hf. Through its 6 F, Hf shares corners with 6 Au.", "The HfF₄ in the mixture lies 6 meV per atom below a measured form, which is in space group C2/c (COD 1539700).", "The magnetic order is undecided, since the lowest states are too close to rank with confidence.", "The starting structure's symmetry leaves electrons in a partly filled degenerate level, so strains that split it were tried too, and led to this state.", "The band gap is indirect, from the zone-boundary point k = (0.5, 0, 0.5) to Γ. Both edges of the gap belong to the minority spin. The least direct gap within one spin lies at a point near k = (0.48, 0, 0). Here k is in the reciprocal axes of the conventional cell.", "Without a U, the gap in r²SCAN of a compound with moments on an open d shell can be several times too narrow."]}, "run_times": {"relaxation_and_ground_state": ["The learned potential PET-MAD, first guess at the structure, which DFT may not use (8 atoms): 11 s on 4 vCPUs (AMD EPYC).", "r²SCAN single point, 28 runs: from 5 s (8 atoms, 5×5×5 k-mesh, light settings) to 25 s (16 atoms, 64 k-points, spin-polarised, light settings) on 4 vCPUs (AMD EPYC), summing to 4.8 min.", "r²SCAN relaxation (8 atoms, 6×6×6 k-mesh, spin-polarised, 5 steps): 17 s on 4 vCPUs (AMD EPYC).", "r²SCAN relaxation (8 atoms, 7×7×7 k-mesh, spin-polarised, 9 steps): 14 s on 16 vCPUs (AMD EPYC).", "r²SCAN single point with band energies (8 atoms, 7×7×7 k-mesh, bands at 95 k-points, spin-polarised): 12 s on 16 vCPUs (AMD EPYC).", "r²SCAN single point with band energies, 3 runs (8 atoms, spin-polarised): from 11 s (75 k-points, bands at 13 k-points) to 20 s (7×7×7 k-mesh, bands at 15 k-points) on 4 vCPUs (AMD EPYC), summing to 50 s.", "r²SCAN+SOC single point with band energies (8 atoms, 75 k-points, bands at 13 k-points): 19 s on 4 vCPUs (AMD EPYC).", "Together these used 33 vCPU-minutes."]}}